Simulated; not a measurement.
{"formula": "Li2O2", "space_group": "P6_3/mmc", "property": "point defect", "of": {"defect": "interstitial H"}, "method": {"name": "HSE06 supercell at one k-point, with the atoms held where r²SCAN left them after a search in PBEsol, and corrected for its size", "program": "VASP 6.6.1, with our DFT code for the band gap and the permittivities, and pydefect 0.10.1 for the correction", "known_error": "This sort of defect wasn't checked systematically, but donors' levels deeper than 0.1 eV were 0.3 eV from measured ones on average, and anion vacancies' 0.5 eV."}, "notes": ["Charges from +1 to −1 were calculated, in a supercell of 96 atoms whose images lie 9.8 Å apart. There, at one k-point, VASP relaxed ten defect structures with PBEsol, and then, with r²SCAN, the best at each charge that the defect held. A relaxation stops, often at its first step in the second functional, once it is predicted to gain under 4 meV more in the first or 8 meV in the second, and that gain is counted. One that runs out of steps may have up to 50 meV left. The size correction (after Kumagai and Oba) uses a static permittivity of 7.2 to 11.5 by axis.", "Only a few of its possible places were calculated, so a lower one may have been missed. Only the nearest neighbours are listed, so longer bonds may be left out.", "The remaining notes are on the crystal's structure and ground state.", "The gap in r²SCAN is typically 20 to 30% too narrow, by our tests."], "caution": "Some of these results are doubtful; see the notes after them.", "structure": {"cell": {"a": 3.112, "c": 7.595}, "sites": [["Li", "2a", 0, 0, 0], ["Li", "2c", "1/3", "2/3", 0.25], ["O", "4f", "1/3", "2/3", 0.6494]], "relaxed_in": "r²SCAN", "starting_structure": "a calculated one from the Materials Project"}, "values": {"host_band_gap_eV": 4.44, "stable_charges": [1, 0, -1], "transition_levels": [{"charges": "+1/0", "above_valence_band_eV": 0.5, "below_conduction_band_eV": 3.94}, {"charges": "0/-1", "above_valence_band_eV": 1.18, "below_conduction_band_eV": 3.25}]}, "ground_state": {"method": "r²SCAN", "program": "our DFT code", "energy_above_hull_meV_per_atom": 0, "magnetic_order": "none"}, "notes_on_the_results": {"notes": ["VASP then ran HSE06 on three of the defect's structures and on the perfect cell, with the atoms held. Those are the states that were stable in r²SCAN or might become so, and the hybrid hasn't tested any other charge. The valence-band top is the perfect cell's highest level, moved by r²SCAN's step from its k-point to the true top, and the gap of 4.4 eV is HSE06's by our DFT code.", "As the Fermi level rises through the gap, the defect's charge goes from +1 to 0, then −1. (+1/0) lies 0.50 eV above the valence-band top and 3.94 eV below the conduction-band bottom. (0/−1) lies 1.18 eV above the valence-band top and 3.25 eV below the conduction-band bottom.", "Counting from the valence-band top, the study from r²SCAN's energies, in the same gap, has (+1/0) at 0.33 eV; (0/−1) at 1.24 eV.", "At a charge of +1, it has 1 O at 1.05 Å. At a charge of 0, with one unpaired electron and 78% of the atoms' spin on one O, it has 1 O at 0.98 Å. At a charge of −1, it has 2 O at 1.17 Å.", "At a charge of 0, HSE06 leaves a force of 0.8 eV/Å, net of any in the perfect cell, on an atom, so that state might gain up to some tenths of an eV by relaxing.", "In the study in r²SCAN, the last hole at a charge of +1 is bound hardly more deeply, if at all, than one that traps itself in the perfect crystal, which gains 0.83 eV with its self-interaction avoided. So it may belong or pass to the host, and that charge may not be stable. HSE06 often makes so wide a gap too narrow, by a few tenths of an eV or, in the widest, by over 2 eV, so levels may lie further from one edge or both than is given, and one just inside the true gap may be missed."]}, "run_times": {"this_property": ["Our DFT code, r²SCAN single point (8 atoms, 192 k-points): 2 s on 4 vCPUs (AMD EPYC).", "Our DFT code, HSE06 single point with band energies (8 atoms, 192 k-points, bands at 1 k-point): 17 s on 16 vCPUs (AMD EPYC).", "Our DFT code, r²SCAN single point with band energies (8 atoms, 324 k-points, bands at 4 k-points): 4 s on 4 vCPUs (AMD EPYC).", "Our DFT code, r²SCAN DFPT Γ-point phonons, permittivity and Born charges with their ground state (8 atoms, 324 k-points, 400-point k-mesh for the field's response in a reduced basis): 61 s on 16 vCPUs (Intel Xeon).", "pydefect, finite-size charge corrections, 12 runs: 2 to 4 s each on 4 vCPUs (AMD EPYC), summing to 32 s.", "Its runs, timed or not, include those on the perfect crystal, and the semilocal search for the defect's structures."]}}